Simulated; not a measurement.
{"formula": "CdS", "space_group": "F-43m", "property": "a dopant's or impurity's charge states, levels and formation energy", "of": {"defect": "Pb on Cd's site"}, "series": ["Guests on Cd's site in CdS (F-43m)", "Pb on Cd's site in different crystals"], "results": {"r²SCAN": {"method": {"name": "r²SCAN supercell at one k-point, searched from several starting structures in PBEsol, corrected for its size, and set against HSE06's band edges, with the energies of the states that are stable or nearly so from a larger supercell of 128 atoms", "program": "VASP 6.6.1 for the supercells and the alignment of the band edges, and our DFT code for the host's permittivities, gap in HSE06 and competing phases, with our own scripts for the search, the relaxations and the size correction", "known_error": "As it's run here, against 16 measured levels of s and p elements on a site (12 in Si or Ge), this method was 0.09 eV off on average, or 7% of the gap (34% at worst), where guessing mid-gap is 31% off. That passed our mark. It gave no value for 2 more. The tests of the method as it's run here weren't blind: the calculation, and our rules for which values count, were refined after results on those cases had been seen, though nothing was fitted to them. Formation energies were checked only for 8 interstitial 3d metals in Si, and were 0.43 eV (16%) from measured ones on average, and mostly too low.", "formation_energies": "They are VASP's, all raised by 0.01 eV, which is our DFT code's difference from it on single points at a charge of 0, each with its own elements. That is because VASP's PAW files here are lighter."}, "values": {"host_band_gap_in_HSE06_eV": 2.11, "stable_charges": [2, 1, 0], "further_charges_may_be_stable": true, "transition_levels": [{"charges": "+2/+1", "above_valence_band_eV": 0.41, "below_conduction_band_eV": 1.7}, {"charges": "+1/0", "above_valence_band_eV": 0.92, "below_conduction_band_eV": 1.19}], "formation_energy_with_fermi_level_at_valence_band_top_eV": {"+2": -0.53, "+1": -0.12, "0": 0.8}, "formation_energy_with_fermi_level_in_mid_gap_eV": 0.8, "growth_for_these_energies": {"favours_the_defect": "most", "chemical_potentials_from_elements_at_0_K_eV": {"Pb": -1.32, "Cd": -1.61}, "in_equilibrium_with": ["solid PbS from the Materials Project"]}, "unpaired_electrons": {"+2": 0, "+1": 1, "0": 0}}, "bader_charges": {"method": "Bader's partition of r²SCAN's density in our DFT code, on VASP's structures and spins, in units of e. They are usually much smaller than formal charges.", "by_the_cell's_charge": {"+2": {"guest": 1.28, "atom_that_it_replaces": 0.94, "nearest_neighbours": [{"element": "S", "count": 4, "mean_charge": -0.8, "in_the_perfect_crystal": -0.94}]}, "+1": {"guest": 1.12, "atom_that_it_replaces": 0.94, "nearest_neighbours": [{"element": "S", "count": 4, "mean_charge": -0.87, "in_the_perfect_crystal": -0.94}]}, "0": {"guest": 1.03, "atom_that_it_replaces": 0.94, "nearest_neighbours": [{"element": "S", "count": 4, "mean_charge": -0.96, "in_the_perfect_crystal": -0.94}]}}}, "second_code": {"method": "Our DFT code repeated the stable states in r²SCAN as single points on VASP's structures and spins, with its own PAW files and its own energies of the elements. It then searched each for a lower electronic state, with the spin free and the atoms held. The structures, the band edges, any change in a larger supercell and any hydrogen-like estimate are taken from the first calculation, so those aren't checked.", "levels_above_valence_band": {"(+2/+1)": {"VASP_eV": 0.41, "dft_eV": 0.43, "difference_as_percent_of_the_gap": 0.9}, "(+1/0)": {"VASP_eV": 0.92, "dft_eV": 0.91, "difference_as_percent_of_the_gap": -0.4}}, "formation_energy_from_the_elements_in_mid_gap": {"VASP_eV": 1.07, "dft_eV": 1.09, "difference_as_percent": 1.4}, "search_by_charge": {"+2": "It found no state more than 0.05 eV lower.", "+1": "It found no state more than 0.05 eV lower.", "0": "It found no state more than 0.05 eV lower."}}, "g0w0": {"method": "Our DFT code ran G₀W₀ from r²SCAN, without spin–orbit coupling, on the host's own cell, with a k-mesh of 4×4×4, and on the defect's closed shells, with the supercell's 54 sites and one k-point. A closed shell's quasiparticle gives the level with the atoms held, and our own code corrects that for the cell's size, taking its charge as a point. VASP's energy of the relaxation that follows is added where an electron leaves, and subtracted where one arrives. A level that takes several electrons at once is the mean of its steps. These levels weren't converged in the cell's size or checked against measurements, and a d or f level can depend strongly on the functional from which G₀W₀ starts.", "host's_gap_eV": 2.37, "levels": {"(+2/+1)": {"r²SCAN's_level_as_percent_of_HSE06's_gap": 20, "G₀W₀'s_level_above_its_valence_band_eV": 0.57, "as_percent_of_its_gap": 24, "steps": [{"from_charge": 2, "to_charge": 1, "G₀W₀'s_level_with_the_atoms_held_eV": 1.19, "r²SCAN's_relaxation_energy_eV": 0.61}]}, "(+1/0)": {"r²SCAN's_level_as_percent_of_HSE06's_gap": 44, "G₀W₀'s_level_above_its_valence_band_eV": 1.04, "as_percent_of_its_gap": 44, "steps": [{"from_charge": 0, "to_charge": 1, "G₀W₀'s_level_with_the_atoms_held_eV": 0.72, "r²SCAN's_relaxation_energy_eV": 0.35, "change_in_a_larger_supercell_eV": -0.03}]}}}}, "HSE06": {"method": {"name": "HSE06 supercell at one k-point, with the atoms relaxed from where r²SCAN left them after a search in PBEsol, and corrected for its size, with r²SCAN's changes of energy in a larger supercell of 128 atoms", "program": "Our DFT code, after the semilocal runs in VASP 6.6.1, with our own scripts for the search, the relaxations and the size correction", "known_error": "As it's run here, against 18 measured levels of s and p elements on a site (13 in Si or Ge), this method was 0.08 eV off on average, or 9% of the gap (36% at worst), and mostly too high, where guessing mid-gap is 32% off. That passed our mark. The tests of the method as it's run here weren't blind: the calculation, and our rules for which values count, were refined after results on those cases had been seen, though nothing was fitted to them."}, "values": {"host_band_gap_eV": 2.11, "stable_charges": [2, 1, 0], "further_charges_may_be_stable": true, "transition_levels": [{"charges": "+2/+1", "above_valence_band_eV": 0.51, "below_conduction_band_eV": 1.59}, {"charges": "+1/0", "above_valence_band_eV": 0.89, "below_conduction_band_eV": 1.22}]}}, "DD-RSH-CAM": {"method": {"name": "DD-RSH-CAM supercell at one k-point, with the atoms relaxed from where r²SCAN left them after a search in PBEsol, and corrected for its size, with r²SCAN's changes of energy in a larger supercell of 128 atoms", "program": "Our DFT code, after the semilocal runs in VASP 6.6.1, with our own scripts for the search, the relaxations and the size correction", "known_error": "As it's run here, against 16 measured levels of s and p elements on a site (13 in Si or Ge), this method was 0.10 eV off on average, or 10% of the gap (42% at worst), and mostly too high, where guessing mid-gap is 31% off. That passed our mark. It gave no value for 2 more. The tests of the method as it's run here weren't blind: the calculation, and our rules for which values count, were refined after results on those cases had been seen, though nothing was fitted to them."}, "values": {"host_band_gap_eV": 2.68, "stable_charges": [2, 1, 0], "further_charges_may_be_stable": true, "transition_levels": [{"charges": "+2/+1", "above_valence_band_eV": 0.95, "below_conduction_band_eV": 1.73}, {"charges": "+1/0", "above_valence_band_eV": 1.31, "below_conduction_band_eV": 1.37}], "capture_of_a_carrier": {"charge_before": 1, "captures": "electron", "zero_phonon_line_eV": 1.37, "relaxation_energy_eV": 0.46, "mean_phonon_energy_meV": 33, "huang_rhys_factor": 13.9, "classical_barrier_to_nonradiative_capture_eV": 0.44, "emission_peak_if_radiative_eV": 0.9, "emission_width_at_300_K_eV": 0.39}}}}, "formation_energy_from_the_elements_in_mid_gap": {"about": "The guest comes from its element at 0 K, and any atom that it replaces returns to its own, so no compound limits their chemical potentials. The Fermi level is in the middle of HSE06's gap, and each method has its own lowest charge there. The elements have r²SCAN's structures and magnetic orders in each method, but for weak moments and moves worth under 0.05 eV, and any change that r²SCAN found in a larger supercell is added in each. Unless it's noted otherwise, the r²SCAN and rev-vdW-DF2 values are VASP's, shifted by our DFT code's difference from it on single points in r²SCAN. The HSE06 value comes from the same code and supercells as its levels, with no dispersion forces. The rev-vdW-DF2 value comes from single points in VASP on r²SCAN's structures and spins, at each charge within 0.5 eV of the lowest in r²SCAN. HSE06's and rev-vdW-DF2's formation energies haven't been checked against measurements.", "r²SCAN": {"program": "VASP, shifted towards our DFT code", "charge": 0, "energy_eV": 1.09}, "HSE06": {"program": "our DFT code", "charge": 0, "energy_eV": 1.21, "by_charge_with_fermi_level_at_valence_band_top_eV": {"+2": -0.2, "+1": 0.32, "0": 1.21}}, "rev-vdW-DF2": {"program": "VASP, shifted towards our DFT code", "charge": 0, "energy_eV": 0.95}, "agreement": {"on_the_sign": "they agree", "spread_eV": 0.26, "spread_as_percent_of_the_mean_size": 24}}, "explaining_quantities": {"about": "These are for the first supercell, and the charges that came out stable, except those whose energy is only an estimate. Each functional relaxes from the last one's structure, and stops once it's predicted to gain under 8 meV more (16 in r²SCAN, after its first step), so distances may be a few hundredths of an Å off its own minimum, or still the last one's. One k-point can split bonds that should be equal, by as much as 6% for a soft centre in a narrow gap, and so a splitting of that size doesn't show a real distortion. A guest's move off its site may be false too. Orbitals are Kohn–Sham ones at the supercell's one k-point, which misses the band edges, and count from that functional's own valence-band top with no correction for the cell's charge, so they aren't transition levels. The nearest atoms needn't all be bonded.", "host_band_edges_on_r²SCAN's_structure_with_the_mean_potentials_aligned": {"r²SCAN": {"valence_band_top_eV": 0.0, "conduction_band_bottom_eV": 1.53}, "HSE06": {"valence_band_top_eV": -0.39, "conduction_band_bottom_eV": 1.72}}, "host_static_permittivity_in_r²SCAN_principal_values": [9.1, 9.1, 9.1], "r²SCAN": {"moments_and_shares": "within VASP's atomic spheres", "nearest_atoms_of_the_replaced_atom_Å": {"S": [2.54, 2.54, 2.55, 2.55]}, "by_charge": {"+2": {"nearest_atoms_Å": {"S": [2.52, 2.52, 2.52, 2.53]}, "guest_off_its_site_Å": 0.03, "largest_move_of_a_host_atom_Å": 0.11, "the_cell's_moment_μB": 0, "highest_filled_orbital": {"eV": -0.14, "percent_on_the_guest": 0}, "lowest_empty_orbital": {"eV": 0.82, "percent_on_the_guest": 26}}, "+1": {"no_atom_moved_in_this_functional": true, "nearest_atoms_Å": {"S": [2.68, 2.68, 2.69, 2.69]}, "guest_off_its_site_Å": 0.03, "largest_move_of_a_host_atom_Å": 0.16, "the_cell's_moment_μB": 1, "moment_on_the_guest_μB": 0.11, "highest_filled_orbital": {"eV": 0.29, "percent_on_the_guest": 22}, "lowest_empty_orbital": {"eV": 0.8, "percent_on_the_guest": 22}}, "0": {"no_atom_moved_in_this_functional": true, "nearest_atoms_Å": {"S": [2.77, 2.77, 2.78, 2.78]}, "guest_off_its_site_Å": 0.12, "largest_move_of_a_host_atom_Å": 0.31, "the_cell's_moment_μB": 0, "highest_filled_orbital": {"eV": 0.64, "percent_on_the_guest": 20}, "lowest_empty_orbital": {"eV": 2.48, "percent_on_the_guest": 1}}}}, "HSE06": {"moments_and_shares": "Hirshfeld's and Voronoi's, in our DFT code", "nearest_atoms_of_the_replaced_atom_Å": {"S": [2.54, 2.54, 2.55, 2.55]}, "by_charge": {"+2": {"nearest_atoms_Å": {"S": [2.52, 2.52, 2.52, 2.52]}, "guest_off_its_site_Å": 0.01, "largest_move_of_a_host_atom_Å": 0.12, "the_cell's_moment_μB": 0, "highest_filled_orbital": {"eV": -0.18, "percent_on_the_guest": 0}, "lowest_empty_orbital": {"eV": 1.51, "percent_on_the_guest": 20}}, "+1": {"nearest_atoms_Å": {"S": [2.64, 2.64, 2.64, 2.65]}, "guest_off_its_site_Å": 0.02, "largest_move_of_a_host_atom_Å": 0.11, "the_cell's_moment_μB": 1, "moment_on_the_guest_μB": 0.14, "highest_filled_orbital": {"eV": 0.58, "percent_on_the_guest": 18}, "lowest_empty_orbital": {"eV": 1.52, "percent_on_the_guest": 18}}, "0": {"no_atom_moved_in_this_functional": true, "nearest_atoms_Å": {"S": [2.77, 2.77, 2.78, 2.78]}, "guest_off_its_site_Å": 0.12, "largest_move_of_a_host_atom_Å": 0.31, "the_cell's_moment_μB": 0, "highest_filled_orbital": {"eV": 0.75, "percent_on_the_guest": 15}, "lowest_empty_orbital": {"eV": 3.08, "percent_on_the_guest": 1}}}}, "DD-RSH-CAM": {"moments_and_shares": "Hirshfeld's and Voronoi's, in our DFT code", "nearest_atoms_of_the_replaced_atom_Å": {"S": [2.54, 2.54, 2.55, 2.55]}, "by_charge": {"+2": {"nearest_atoms_Å": {"S": [2.5, 2.5, 2.5, 2.5]}, "guest_off_its_site_Å": 0.01, "largest_move_of_a_host_atom_Å": 0.11, "the_cell's_moment_μB": 0, "highest_filled_orbital": {"eV": -0.19, "percent_on_the_guest": 0}, "lowest_empty_orbital": {"eV": 2.28, "percent_on_the_guest": 21}}, "+1": {"nearest_atoms_Å": {"S": [2.65, 2.65, 2.66, 2.66]}, "guest_off_its_site_Å": 0.02, "largest_move_of_a_host_atom_Å": 0.12, "the_cell's_moment_μB": 1, "moment_on_the_guest_μB": 0.14, "highest_filled_orbital": {"eV": 0.67, "percent_on_the_guest": 19}, "lowest_empty_orbital": {"eV": 2.14, "percent_on_the_guest": 19}}, "0": {"no_atom_moved_in_this_functional": true, "nearest_atoms_Å": {"S": [2.77, 2.77, 2.78, 2.78]}, "guest_off_its_site_Å": 0.12, "largest_move_of_a_host_atom_Å": 0.31, "the_cell's_moment_μB": 0, "highest_filled_orbital": {"eV": 0.89, "percent_on_the_guest": 16}, "lowest_empty_orbital": {"eV": 3.7, "percent_on_the_guest": 1}}}}}, "structure": {"host": {"relaxed_in": "r²SCAN", "relaxed_by": "our DFT code", "cell": {"a": 5.878}, "sites": [["Cd", "4a", 0, 0, 0], ["S", "4c", 0.25, 0.25, 0.25]], "starting_structure": "a measured one from the Crystallography Open Database"}, "defect_in_r²SCAN": {"supercell_vectors_Å": [[-8.816, 0.0, 8.816], [0.0, 8.816, 8.816], [-8.816, 8.816, 0.0]], "the_16_nearest_atoms_from_the_guest_by_charge_Å": {"+2": [["S", -1.47, 1.43, -1.47], ["S", 1.47, 1.42, 1.47], ["S", 1.45, -1.48, -1.44], ["S", -1.43, -1.49, 1.45], ["Cd", 0.06, 2.97, -2.99], ["Cd", 3.0, 2.97, -0.06], ["Cd", -0.06, 2.97, 3.0], ["Cd", -2.98, 0.03, 2.99], ["Cd", -3.0, 2.98, 0.06], ["Cd", 2.99, 0.03, -2.99], ["Cd", 2.99, -0.09, 3.0], ["Cd", -3.0, -0.08, -2.99], ["Cd", -0.06, -3.01, -2.98], ["Cd", -2.98, -3.01, -0.05], ["Cd", 2.99, -3.01, 0.06], ["Cd", 0.07, -3.02, 2.99]], "+1": [["S", -1.54, 1.56, -1.55], ["S", 1.54, 1.57, 1.54], ["S", 1.55, -1.53, -1.57], ["S", -1.57, -1.54, 1.55], ["Cd", 2.97, -0.01, 2.96], ["Cd", 0.02, -2.96, 2.98], ["Cd", 2.98, -2.96, 0.01], ["Cd", -0.03, -2.96, -3.0], ["Cd", -2.99, -2.96, -0.04], ["Cd", -2.97, -0.01, -2.98], ["Cd", -0.05, 3.01, 2.97], ["Cd", -3.0, 0.06, 2.98], ["Cd", -2.98, 3.01, 0.03], ["Cd", 2.98, 3.01, -0.05], ["Cd", 2.99, 0.06, -3.0], ["Cd", 0.04, 3.0, -2.98]], "0": [["S", 1.56, 1.71, 1.52], ["S", -1.55, 1.67, -1.58], ["S", 1.63, -1.49, -1.69], ["S", -1.68, -1.51, 1.62], ["Cd", -0.03, -2.87, 2.95], ["Cd", 2.97, -2.86, -0.06], ["Cd", 2.95, 0.12, 2.91], ["Cd", -3.01, -2.87, -0.04], ["Cd", 0.0, -2.86, -3.02], ["Cd", -2.95, 0.11, -2.99], ["Cd", -3.02, 0.14, 2.97], ["Cd", -0.04, 3.08, 2.93], ["Cd", 2.98, 0.15, -3.04], ["Cd", -2.96, 3.07, -0.01], ["Cd", 2.95, 3.08, -0.07], ["Cd", 0.02, 3.07, -2.99]]}}}, "notes": {"on all the methods": ["Charges from +2 to 0 were calculated, in a supercell of 54 atoms whose images lie 12.5 Å apart. There, at one mean-value k-point, away from Γ, VASP relaxed 23 defect structures with PBEsol, and then, with r²SCAN, the best at each charge that the defect held. A relaxation stops, often at its first step in the second functional, once it is predicted to gain under 4 meV more in the first or 8 meV in the second (16 after its first step), and that gain is counted. One that runs out of steps may have up to 50 meV left. The size correction (after Kumagai and Oba) uses a static permittivity of 9.1. Of the structures in PBEsol, 12 began from random distortions, at charges of +2, +1 and 0. Where PBEsol left other forms near the best there, the lowest few were relaxed in r²SCAN too. That stage found no clearly lower state that is counted.", "Spin–orbit coupling is left out, and could move a level in the 6p shell of Pb by half an eV or more, though hardly one in its 6s shell. No run was made at a negative charge, since the search stops where PBEsol shows no level of the defect's own for more electrons, so such a state isn't ruled out.", "Only the nearest neighbours are listed, so longer bonds may be left out.", "Every value leaves out spin–orbit coupling, which in r²SCAN narrows the host's gap by 0.02 eV (1%).", "The host was relaxed with its symmetry kept. On a coarser k-mesh that both codes took, VASP's gap with the supercell's PAW files differs from our DFT code's in HSE06 by −0.006 eV (−0.3%), and in DD-RSH-CAM by +0.008 eV (+0.3%).", "DD-RSH-CAM's share of exact exchange comes from the electronic permittivity in r²SCAN, and wasn't made self-consistent. Fitted to the screening in the random-phase approximation on r²SCAN's bands, its inverse range is 1.23 Å⁻¹.", "The search can still miss a lower structure. In 91 settled defects of a random sample, twelve further random starting structures at each charge that they held lowered the least energy at some Fermi level by over 0.1 eV in 11, in r²SCAN's first supercell. The median of those falls was 0.4 eV (17% of the gap), and the largest 1.9 eV. Counting unstable charges too, 27 of 424 states fell by over 0.1 eV. This record's values include no such further random structures.", "To scale any error here, 0.1 eV is 4.7% of this crystal's gap in HSE06. The tests and other runs of ours that the methods' notes cite mostly used earlier builds of the programs."], "on r²SCAN": ["Aligned by the mean electrostatic potential, HSE06's valence-band top lies 0.39 eV below r²SCAN's, and its conduction-band bottom 0.19 eV above r²SCAN's, whose gap is 1.53 eV with the supercell's settings. Unless it is said below, a deep level stays put while those edges move, so its depth changes by that edge's shift.", "With r²SCAN, VASP also relaxed the states that are stable or nearly so in a larger supercell, of 128 atoms whose images lie 16.6 Å apart, and corrected them likewise. That changed their energies by −0.01 eV at +2, −0.01 eV at +1 and −0.04 eV at 0. The results include those changes, while the structures and the relaxation that follows a capture are the first cell's. Any other charge takes the change of the nearest one that was repeated. Counting from the valence-band top, the first cell alone gave (+2/+1) at 0.41 eV; (+1/0) at 0.95 eV.", "At a charge of +2, it has 4 S at 2.52 Å, where Cd had 4 S at 2.55 Å. At a charge of +1, with one unpaired electron and 90% of the atoms' spin on four S and one Pb, it has 4 S at 2.69 Å, where Cd had 4 S at 2.55 Å. At a charge of 0, it has 4 S at 2.78 Å, where Cd had 4 S at 2.55 Å.", "The atoms then move, by 2.3 amu^½ Å in mass-weighted distance, and give 0.34 eV to phonons, so the emission peaks at 0.84 eV. Of that relaxation, 0.11 eV is the correction for the cell's size, mostly for the ions' polarisation beyond it. The motion and its forces are only those within the cell. By the forces that set off that motion, the phonons' mean energy is 32 meV, and so the Huang–Rhys factor is 11. That makes the band 0.25 eV wide at half its height in the cold, and 0.33 eV at 300 K. The two states' parabolas cross 0.52 eV up, which is the classical barrier to capture without light. Any error in HSE06's gap passes into these energies. Stiff modes rule the phonons' mean energy, so the Huang–Rhys factor is a lower bound. In our tests of an earlier version of this method in GaN, emission peaks were 0.15 to 0.9 eV too low, or 4 to 26% of its gap.", "With the Fermi level less than 0.27 eV above the valence-band top its energy is below zero, so it would form until it had pushed the Fermi level back.", "The chemical potentials rest on energies at 0 K in r²SCAN, by our DFT code, of the elements, the host and any competing phases, each relaxed within its symmetry and searched for lower magnetic states in small cells. Those phases were picked from lists of known and predicted crystals by earlier calculations and learned potentials' estimates, so one may have been missed. Unmeasured cells that seem to be only the host with a little of the guest weren't counted.", "The formation energy depends only on the difference between the two chemical potentials, and other pairs may give the same."], "on HSE06": ["Our DFT code then relaxed the perfect cell and three of the defect's structures in HSE06, on the same lattice. The perfect cell's atoms hardly moved. The valence-band top is the perfect cell's highest level, moved by HSE06's step from its k-point to the true top, and the gap of 2.1 eV is HSE06's by our DFT code.", "At each structure's end our DFT code searched for a lower electronic state, with the net spin free. The atoms were held in that search, so it can miss a state that is lower only once they have moved. For the states that count it found none more than 0.03 eV lower.", "With r²SCAN, VASP also relaxed the states that are stable or nearly so in a larger supercell, of 128 atoms whose images lie 16.6 Å apart, and corrected them likewise. That changed their energies by −0.01 eV at +2, −0.01 eV at +1 and −0.04 eV at 0. HSE06 wasn't run in that cell, and its energies at those charges are given the same changes. Any other charge takes the change of the nearest one that was repeated.", "No negative state was found to be stable in the gap.", "Counting from the valence-band top, the study from r²SCAN's energies, in the same gap, has (+2/+1) at 0.41 eV; (+1/0) at 0.92 eV.", "At a charge of +2, it has 4 S at 2.52 Å, where Cd had 4 S at 2.55 Å. At a charge of +1, with one unpaired electron and 85% of the atoms' spin on four S and one Pb, it has 4 S at 2.64 Å, where Cd had 4 S at 2.55 Å. At a charge of 0, it has 4 S at 2.78 Å, where Cd had 4 S at 2.55 Å.", "The defect's own relaxation in HSE06 gained 0.01 eV at +2, 0.01 eV at +1 and 0.00 eV at 0.", "The atoms then move, by 2.6 amu^½ Å in mass-weighted distance, and give 0.51 eV to phonons, so the emission peaks at 0.71 eV. Of that relaxation, 0.12 eV is the correction for the cell's size, mostly for the ions' polarisation beyond it. The motion and its forces are only those within the cell. By the forces that set off that motion, the phonons' mean energy is 34 meV, and so the Huang–Rhys factor is 15. That makes the band 0.31 eV wide at half its height in the cold, and 0.41 eV at 300 K. The two states' parabolas cross 0.25 eV up, which is the classical barrier to capture without light. Any error in HSE06's gap passes into these energies. Stiff modes rule the phonons' mean energy, so the Huang–Rhys factor is a lower bound. This hybrid's light, as it's calculated here, wasn't checked against measurement."], "on DD-RSH-CAM": ["Our DFT code then relaxed the perfect cell and three of the defect's structures in DD-RSH-CAM, on the same lattice. The perfect cell's atoms hardly moved. The valence-band top is the perfect cell's highest level, moved by DD-RSH-CAM's step from its k-point to the true top, and the gap of 2.7 eV is DD-RSH-CAM's by our DFT code. DD-RSH-CAM's share of exact exchange falls from 100% at short range to 18% at long range, which is the inverse of the crystal's electronic permittivity, and is half way between at 0.4 Å.", "At each structure's end our DFT code searched for a lower electronic state, with the net spin free. The atoms were held in that search, so it can miss a state that is lower only once they have moved. For the states that count it found none more than 0.03 eV lower.", "With r²SCAN, VASP also relaxed the states that are stable or nearly so in a larger supercell, of 128 atoms whose images lie 16.6 Å apart, and corrected them likewise. That changed their energies by −0.01 eV at +2, −0.01 eV at +1 and −0.04 eV at 0. DD-RSH-CAM wasn't run in that cell, and its energies at those charges are given the same changes. Any other charge takes the change of the nearest one that was repeated.", "As the Fermi level rises through the gap, the defect's charge goes from +2 to +1, then 0. (+2/+1) lies 0.95 eV above the valence-band top and 1.73 eV below the conduction-band bottom. (+1/0) lies 1.31 eV above the valence-band top and 1.37 eV below the conduction-band bottom. No negative state was found to be stable in the gap.", "Counting from the valence-band top, the study from r²SCAN's energies, in HSE06's gap of 2.1 eV, has (+2/+1) at 0.41 eV; (+1/0) at 0.92 eV.", "At a charge of +2, it has 4 S at 2.50 Å, where Cd had 4 S at 2.55 Å. At a charge of +1, with one unpaired electron and 85% of the atoms' spin on four S and one Pb, it has 4 S at 2.65 Å, where Cd had 4 S at 2.55 Å. At a charge of 0, it has 4 S at 2.78 Å, where Cd had 4 S at 2.55 Å.", "The defect's own relaxation in DD-RSH-CAM gained 0.01 eV at +2, 0.02 eV at +1 and 0.00 eV at 0.", "At a charge of +1 the defect can capture an electron from the conduction-band bottom, which frees 1.37 eV. The atoms then move, by 2.6 amu^½ Å in mass-weighted distance, and give 0.46 eV to phonons, so the emission peaks at 0.90 eV. Of that relaxation, 0.12 eV is the correction for the cell's size, mostly for the ions' polarisation beyond it. The motion and its forces are only those within the cell. By the forces that set off that motion, the phonons' mean energy is 33 meV, and so the Huang–Rhys factor is 14. That makes the band 0.29 eV wide at half its height in the cold, and 0.39 eV at 300 K. The two states' parabolas cross 0.44 eV up, which is the classical barrier to capture without light. Any error in DD-RSH-CAM's gap passes into these energies. Stiff modes rule the phonons' mean energy, so the Huang–Rhys factor is a lower bound. This hybrid's light, as it's calculated here, wasn't checked against measurement."]}, "run_times": ["HSE06 single point, with a search for lower states, in our DFT code, 2 runs (54 atoms): 143 to 174 s each on 8 vCPUs (AMD EPYC, Intel Xeon).", "HSE06 relaxation, with a search for lower states, in our DFT code, 4 runs (54 atoms): 67 to 796 s each on 8 vCPUs (AMD EPYC, Intel Xeon).", "HSE06 band edges of the host in our DFT code (2 atoms): 5 s on 16 vCPUs (AMD EPYC).", "DD-RSH-CAM single point, with a search for lower states, in our DFT code, 2 runs (54 atoms): 134 to 201 s each on 8 vCPUs (AMD EPYC, Intel Xeon).", "DD-RSH-CAM relaxation, with a search for lower states, in our DFT code, 4 runs (54 atoms): 152 to 862 s each on 8 vCPUs (AMD EPYC, Intel Xeon).", "DD-RSH-CAM band edges of the host in our DFT code (2 atoms): 7 s on 16 vCPUs (AMD EPYC).", "HSE06 single point of a reference in our DFT code, 2 runs (1 to 2 atoms): 15 to 17 s each on 8 vCPUs (AMD EPYC).", "r²SCAN single point, with a search for lower states, in our DFT code, 4 runs (54 atoms): 43 to 120 s each on 8 vCPUs (AMD EPYC, Intel Xeon).", "r²SCAN single point of a reference in our DFT code, 2 runs (1 to 2 atoms): 4 to 5 s each on 8 vCPUs (AMD EPYC, Intel Xeon).", "G₀W₀ of the host in our DFT code (2 atoms): 7 s on 16 vCPUs (AMD EPYC).", "G₀W₀ of a doped supercell in our DFT code, 2 runs (54 atoms): 108 to 134 s each on 16 vCPUs (Intel Xeon)."]}